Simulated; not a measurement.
{"formula": "NaBi3O2(AsO4)2", "space_group": "P1", "property": "spin–orbit splittings at the band edges", "method": {"name": "r²SCAN with spin–orbit coupling", "program": "dft", "known_error": "In our tests on 11 semiconductors with no atom heavier than tellurium, r²SCAN's split-off energies were typically 5% under the measured ones (in Carrier and Wei, arXiv:cond-mat/0403409), while its gaps are usually too narrow, and its spin splittings have had only one test against measurement (Sakano et al., arXiv:1205.3005)."}, "notes": ["The bands, and so the gap, were made self-consistent with spin–orbit coupling, with no atom moved.", "Coordinates of k are in the reciprocal axes of the conventional cell.", "The remaining notes are on the crystal's structure and ground state.", "With spin–orbit coupling a gap in r²SCAN is usually too narrow, so it needn't be nearer the real one than the gap without."], "structure": {"cell": {"a": 5.463, "b": 7.152, "c": 7.142, "alpha": 66.12, "beta": 85.12, "gamma": 68.15}, "sites": [["Na", "1a", 0, 0, 0], ["Bi", "1a", 0.0735, 0.0465, 0.4682], ["Bi", "1a", 0.4403, 0.3043, 0.6121], ["Bi", "1a", 0.6258, 0.7256, 0.866], ["As", "1a", 0.3304, 0.3583, 0.0684], ["As", "1a", 0.7231, 0.6893, 0.3737], ["O", "1a", -0.0197, 0.7523, 0.3992], ["O", "1a", 0.0624, 0.3109, 0.0358], ["O", "1a", 0.2598, 0.6319, -0.0045], ["O", "1a", 0.2831, 0.0317, 0.7285], ["O", "1a", 0.4432, 0.2146, 0.3204], ["O", "1a", 0.4893, 0.736, 0.542], ["O", "1a", 0.5732, 0.2816, 0.919], ["O", "1a", 0.5763, 0.8292, 0.1332], ["O", "1a", 0.7835, 1.0086, 0.6985], ["O", "1a", 0.8162, 0.4111, 0.4468]], "relaxed_in": "r²SCAN", "starting_structure": "a guess, made by putting other elements into another crystal's structure, and relaxing or resizing it with learned potentials"}, "values": {"r²SCAN_gap_without_the_coupling_eV": 3.23, "r²SCAN_gap_with_the_coupling_eV": 2.85, "valence_top_at": "near k = (−0.08, 0.44, 0.48)", "conduction_bottom_at": "near k = (0.06, 0.53, 0.46)", "valence_spin_splitting_meV": 10, "valence_spin_splitting_coefficient_α_eV_Å": 0.07, "conduction_spin_splitting_meV": 84, "conduction_spin_splitting_coefficient_α_eV_Å": 0.54}, "ground_state": {"method": "r²SCAN", "program": "dft", "energy_above_hull_meV_per_atom": 0, "magnetic_order": "none"}, "notes_on_the_results": {"notes": ["Without the coupling, the valence edge at the zone-boundary point k = (0, 0.5, 0.5) has three levels within 621 meV. With it, the second pair of levels there lies 365 meV lower than the first, and the third 715 meV lower. The closest fit to one threefold level has a split-off energy of 314 meV. That doesn't count as a value, since levels so far apart may be unrelated, and fit by chance.", "Without the coupling, the conduction edge isn't a threefold level that lies clear of the other bands, so it gets no split-off energy.", "Spins at the valence edge: the band's two branches lie 9.5 meV apart. The edge lies 0.098 Å⁻¹ from the zone-boundary point k = (0, 0.5, 0.5), where time reversal makes them meet, and 3.0 meV higher than the band there. Near that point they part by 2αk, with a linear coefficient α of 0.07 eV Å roughly along [2 −1 2], under 0.05 roughly along [2 1 −1], and next to nothing at right angles to both. The spins mix Rashba's pattern with a radial one. Their component along any one axis makes up at most 76% of their squared length, with each direction of k weighted by its splitting squared. Rashba's pattern makes up 83% of the spins' squared length, with the same weights.", "Spins at the conduction edge: the band's two branches lie 84 meV apart. The edge lies 0.081 Å⁻¹ from the zone-boundary point k = (0, 0.5, 0.5), where time reversal makes them meet, and 20 meV lower than the band there. Near that point they part by 2αk, with a linear coefficient α of 0.54 eV Å roughly along [3 0 −1] and next to nothing across it. The spins keep mostly to one axis, roughly along [3 0 2]. Their component along it makes up 99% of their squared length, with each direction of k weighted by its splitting squared. Rashba's pattern makes up 36% of the spins' squared length, with the same weights.", "The remaining notes are on the crystal's structure and ground state.", "Without spin–orbit coupling, a wide gap in r²SCAN of an oxide of Bi is typically within about 10% of the measured edge of absorption."]}, "run_times": {"this_property": ["r²SCAN+SOC single point with band energies (16 atoms, 48 k-points, with a search for the band edges over many further k-points): 55 s on 16 vCPUs (AMD EPYC)."]}}